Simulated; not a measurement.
{"formula": "Rb7RhO6", "space_group": "Ibam", "property": "electric field gradients and quadrupole couplings", "method": {"name": "r²SCAN", "program": "dft", "known_error": "In our tests on 74 crystals, none a known magnet or with a U, 83 quadrupole couplings lay typically 10% from the measured ones, but small ones can be far off, and in four salts with nearly degenerate d orbitals Fe's Mössbauer splittings were mostly 1.6 to 3 times too large."}, "notes": ["The gradients are for atoms at rest. Vzz is the tensor's principal value of largest size. A coupling is the size of eQVzz/h, for the isotope's tabulated quadrupole moment Q (Stone, IAEA, INDC(NDS)-0833, 2021). A site's number counts its element's sites in the structure's order.", "The gradients are those of the magnetic state, whose order, uneven filling of the orbitals or slight distortion can give a site a gradient or an asymmetry that the structure's symmetry forbids. Where it makes a site's atoms differ, the largest is given. An NQR line leaves out the hyperfine field of that order, which would split it.", "The remaining notes are on the crystal's structure and ground state.", "Without a U, r²SCAN can turn an insulating oxide or halide with moments into a metal.", "r²SCAN can give a metal moments that are too large, or that the real one lacks, and can choose the wrong order."], "caution": "Some of these results are doubtful; see the notes after them.", "structure": {"cell": {"a": 7.244, "b": 13.089, "c": 13.595}, "sites": [["Rb", "4a", 0, 0, 0.25], ["Rb", "8j", 0.2337, 0.0365, 0], ["Rb", "16k", 0.1382, 0.2715, 0.1282], ["Rh", "4b", 0.5, 0, 0.25], ["O", "8j", 0.0874, 0.846, 0], ["O", "16k", 0.1698, 0.4005, 0.294]], "relaxed_in": "r²SCAN", "starting_structure": "a calculated one from the Alexandria database"}, "values": {"sites": {"Rb1": {"Vzz_1e21_V_per_m2": -13.3, "asymmetry": 0.45, "Vzz_axis": "along a", "isotope": "87Rb", "quadrupole_coupling_size_MHz": 43.0, "highest_NQR_line_MHz": 22.2}, "Rb2": {"Vzz_1e21_V_per_m2": 3.23, "asymmetry": 0.05, "Vzz_axis": "at 74° to its shortest bond (to O)", "isotope": "87Rb", "quadrupole_coupling_size_MHz": 10.4, "highest_NQR_line_MHz": 5.21}, "Rb3": {"Vzz_1e21_V_per_m2": 5.66, "asymmetry": 0.82, "Vzz_axis": "at 56° to its shortest bond (to O)", "isotope": "87Rb", "quadrupole_coupling_size_MHz": 18.3, "highest_NQR_line_MHz": 10.1}, "Rh": {"Vzz_1e21_V_per_m2": -2.34, "asymmetry": 0.7}, "O1": {"Vzz_1e21_V_per_m2": 6.37, "asymmetry": 0.11, "isotope": "17O", "quadrupole_coupling_size_MHz": 3.94, "highest_NQR_line_MHz": 1.18}, "O2": {"Vzz_1e21_V_per_m2": 8.6, "asymmetry": 0.31, "isotope": "17O", "quadrupole_coupling_size_MHz": 5.32, "highest_NQR_line_MHz": 1.57}}}, "ground_state": {"method": "r²SCAN", "program": "dft", "energy_above_hull_meV_per_atom": 48, "magnetic_order": "antiferromagnetic", "kind_of_order_is_decided_in_this_method": false}, "notes_on_the_results": {"notes": ["At Rh, O1 and O2, a coarser mesh of k-points may change the gradient by up to a quarter, or by 0.04 × 10²¹ V/m² where it is small.", "Where the asymmetry is near 1, Vzz's sign and axis say little.", "The remaining notes are on the crystal's structure and ground state.", "The magnetic order is undecided, since the orders that were compared may have ended in different structures or states.", "Against the structure on which the magnetic orders were first compared, the lowest one's relaxation shifts atoms by up to 0.04 Å.", "The ground state's Fermi level lies about 0.1 eV below a gap of about 0.7 eV, with 4 holes between them for every 56 atoms.", "The ground state leaves out spin–orbit coupling, which is strong on Rh, and can change or remove the moments, and with them the order and any gap."]}, "run_times": {"this_property": ["r²SCAN single point with electric field gradients, 2 runs (56 atoms, spin-polarised): 5.4 min (54 k-points) and 7.3 min (90 k-points) on 16 vCPUs (Intel Xeon)."]}}